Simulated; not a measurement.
{"formula": "Rb2IF7", "space_group": "C2/c", "property": "relaxed structure and formation energy", "method": {"name": "r²SCAN", "program": "dft", "known_error": "On oxides and halides in our tests, it missed measured formation enthalpies by 0.07 eV per atom and volumes by 1% on average. Its competing phases and elements may have used any of our builds. Put on one zero, their energies agreed within 0.13 meV per atom in nine of ten, but about one magnetic run in fifty ended in another state."}, "notes": ["The values with spin–orbit coupling rest on a further run, with no atom moved. All the others leave it out.", "The hull is built from a list of measured and predicted phases of these elements, in the same method. Most of those were relaxed by a learned potential and then loosely by DFT, which in a few left the potential's cell as it was.", "A label such as F1 counts that element's sites, in the structure's order.", "The formation energy is relative to bcc Rb, solid I₂ and F₂ molecules.", "The gap of a halide in r²SCAN is typically 25 to 35% too narrow, by our tests.", "With spin–orbit coupling a gap in r²SCAN is usually too narrow, so it needn't be nearer the real one than the gap without."], "caution": "Some of these results are doubtful; see the notes after them.", "structure": {"cell": {"a": 14.526, "b": 6.809, "c": 9.055, "beta": 130.62}, "sites": [["Rb", "8f", 0.1745, 0.0277, 0.2504], ["I", "4e", 0, 0.5519, 0.25], ["F", "4e", 0, 0.848, 0.25], ["F", "8f", 0.0776, 0.3684, 0.024], ["F", "8f", 0.1103, 0.3006, 0.4181], ["F", "8f", 0.1613, 0.38, 0.8251]], "relaxed_in": "r²SCAN", "before_relaxation": {"source": "a calculated one from the Alexandria database", "space_group": "C2/c", "cell": {"a": 14.493, "b": 7.253, "c": 10.083, "beta": 129.66}, "sites": [["Rb", "8f", 0.1857, 0.0734, 0.2775], ["I", "4e", 0, 0.609, 0.25], ["F", "4e", 0, 0.8919, 0.25], ["F", "8f", 0.0941, 0.3376, 0.0056], ["F", "8f", 0.1154, 0.3751, 0.3693], ["F", "8f", 0.1432, 0.3232, 0.7632]]}}, "values": {"formation_energy_eV_per_atom": -2.244, "energy_above_hull_meV_per_atom": 5, "cohesive_energy_eV_per_atom": 3.13, "band_gap_eV": 4.04, "gap_is_direct": true, "least_direct_gap_eV": 4.04, "density_g_per_cm3": 4.21, "volume_Å3_per_atom": 16.99, "magnetic_order": "none", "formation_energy_with_spin_orbit_eV_per_atom": -2.235, "band_gap_with_spin_orbit_eV": 3.87, "least_direct_gap_with_spin_orbit_eV": 3.87, "dimensions_of_bonding": 3, "is_polar": false, "nearest_neighbours_Å": {"I–F": 2.02, "Rb–F": 2.79}, "neighbours": {"Rb": "9 F at 2.79 to 3.36 Å [1 more F at 3.57 Å]", "I": "7 F (5 at 2.02 and 2 at 2.15 Å)", "F1": "1 I at 2.02 Å and 2 Rb at 2.81 Å", "F2": "1 I at 2.02 Å and 2 Rb at 2.79 and 2.96 Å", "F3": "1 I at 2.15 Å and 3 Rb (1 at 2.82, 1 at 2.91 and 1 at 3.36 Å)", "F4": "1 I at 2.02 Å and 3 Rb (1 at 2.89, 1 at 2.95 and 1 at 3.09 Å)"}, "lowest_mixture_of_other_formulas": [{"formula": "Rb3IF8", "space_group": "P6_3mc", "share_of_atoms": 0.8, "formation_energy_eV_per_atom": -2.378, "structure_is_by_analogy": true}, {"formula": "IF5", "space_group": "C2/c", "share_of_atoms": 0.2, "formation_energy_eV_per_atom": -1.686, "structure_is_from": "the Materials Project"}], "energy_above_that_mixture_meV_per_atom": -5}, "notes_on_the_results": {"notes": ["DFT reaches this structure both by itself and after a learned potential has taken the relaxation's first steps. No distortion of lower symmetry was looked for, except any that an order of spins or orbitals brings, so the crystal may be unstable against one.", "The crystal's relaxation moved far from the starting structure.", "The crystal lies 5 meV per atom above another structure of this formula, one built by analogy with a form of Cs₂IF₇, in space group P-1. That structure has a formation energy of −2.250 eV per atom and 16.8 Å³ per atom, and is listed with 20 atoms in its primitive cell. On its own mesh of k-points, that structure's gap is 4.4 eV in r²SCAN.", "No moments survive from a start with parallel spins.", "The band gap is direct, at Γ."]}, "run_times": {"relaxation_and_ground_state": ["The learned potential PET-MAD, first guess at the structure, which DFT may not use (20 atoms): 17 s on 4 vCPUs (Intel Xeon).", "r²SCAN single point, 3 runs (20 atoms): from 13 s (24 k-points) to 23 s (30 k-points, spin-polarised) on 4 vCPUs (Intel Xeon), summing to 58 s.", "r²SCAN single point (20 atoms, 135 k-points): 12 s on 16 vCPUs (Intel Xeon).", "r²SCAN relaxation, 3 runs (20 atoms): from 7 s (24 k-points, 2 steps) to 25 s (30 k-points, 8 steps) on 16 vCPUs, summing to 41 s.", "r²SCAN single point with band energies (20 atoms, 30 k-points, bands at 61 k-points): 11 s on 16 vCPUs (Intel Xeon).", "r²SCAN single point with band energies (20 atoms, 30 k-points, bands at 5 k-points): 10 s on 4 vCPUs (AMD EPYC).", "r²SCAN+SOC single point with band energies, 2 runs (20 atoms, 24 k-points): 8 s (bands at 11 k-points) and 12 s (with a search for the band edges over many further k-points) on 16 vCPUs (AMD EPYC).", "Together these used 28 vCPU-minutes."]}}